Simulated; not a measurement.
{"formula": "Gd6IrCl10", "space_group": "P-1", "property": "electric field gradients and quadrupole couplings", "method": {"name": "r²SCAN+rVV10", "program": "dft", "known_error": "These runs use the DFT code's usual PAW data, as the ground state did."}, "notes": ["The gradients are for atoms at rest. Vzz is the tensor's principal value of largest size. A coupling is the size of eQVzz/h, for the isotope's tabulated quadrupole moment Q (Stone, IAEA, INDC(NDS)-0833, 2021). A site's number counts its element's sites in the structure's order.", "Spin–orbit coupling is left out, which can move the gradients at and beside Gd and Ir. In our tests it moved some heavy elements' by next to nothing, and Bi's in Bi₂Se₃ by over half.", "The gradient at Gd1, Gd2 and Gd3 is less sure than the known error says: in our tests on three metals, Gd's was 0.4 to 1.6 times the measured one.", "The gradients are those of the magnetic state, whose order, uneven filling of the orbitals or slight distortion can give a site a gradient or an asymmetry that the structure's symmetry forbids. Where it makes a site's atoms differ, the largest is given. An NQR line leaves out the hyperfine field of that order, which would split it.", "The remaining notes are on the crystal's structure and ground state.", "r²SCAN+rVV10 can choose the wrong magnetic order, or give one to a crystal that really has none."], "caution": "Some of these results are doubtful; see the notes after them.", "structure": {"cell": {"a": 7.129, "b": 8.873, "c": 8.8, "alpha": 110.61, "beta": 108.24, "gamma": 96.95}, "sites": [["Gd", "2i", 0.018, 0.8925, 0.6861], ["Gd", "2i", 0.1398, 0.7463, 0.0539], ["Gd", "2i", 0.3911, 0.2057, 0.1618], ["Ir", "1a", 0, 0, 0], ["Cl", "2i", 0.0984, 0.836, 0.3745], ["Cl", "2i", 0.1868, 0.6339, 0.7316], ["Cl", "2i", 0.2565, 0.4568, 0.0771], ["Cl", "2i", 0.3789, 0.2895, 0.4809], ["Cl", "2i", 0.4412, 0.0765, 0.8267]], "relaxed_in": "r²SCAN+rVV10", "starting_structure": "a guess, made by putting other elements into another crystal's structure, and relaxing or resizing it with learned potentials"}, "values": {"sites": {"Gd1": {"Vzz_1e21_V_per_m2": -8.83, "asymmetry": 0.32, "isotope": "155Gd", "quadrupole_coupling_size_MHz": 271, "highest_NQR_line_MHz": 138}, "Gd2": {"Vzz_1e21_V_per_m2": -17.5, "asymmetry": 0.54, "isotope": "155Gd", "quadrupole_coupling_size_MHz": 539, "highest_NQR_line_MHz": 282}, "Gd3": {"Vzz_1e21_V_per_m2": -17.4, "asymmetry": 0.32, "isotope": "155Gd", "quadrupole_coupling_size_MHz": 534, "highest_NQR_line_MHz": 272}, "Ir": {"Vzz_1e21_V_per_m2": 45.7, "asymmetry": 0.4, "Vzz_axis": "towards a neighbouring Gd", "isotope": "191Ir", "quadrupole_coupling_size_MHz": 902, "highest_NQR_line_MHz": 463}, "Cl1": {"Vzz_1e21_V_per_m2": -4.59, "asymmetry": 0.73, "isotope": "35Cl", "quadrupole_coupling_size_MHz": 9.07, "highest_NQR_line_MHz": 4.92}, "Cl2": {"Vzz_1e21_V_per_m2": -1.54, "asymmetry": 0.49, "isotope": "35Cl", "quadrupole_coupling_size_MHz": 3.04, "highest_NQR_line_MHz": 1.58}, "Cl3": {"Vzz_1e21_V_per_m2": -4.49, "asymmetry": 0.83, "isotope": "35Cl", "quadrupole_coupling_size_MHz": 8.87, "highest_NQR_line_MHz": 4.91}, "Cl4": {"Vzz_1e21_V_per_m2": -2.31, "asymmetry": 0.55, "isotope": "35Cl", "quadrupole_coupling_size_MHz": 4.56, "highest_NQR_line_MHz": 2.39}, "Cl5": {"Vzz_1e21_V_per_m2": -2.56, "asymmetry": 0.79, "isotope": "35Cl", "quadrupole_coupling_size_MHz": 5.07, "highest_NQR_line_MHz": 2.78}}}, "ground_state": {"method": "r²SCAN+rVV10", "program": "dft", "energy_above_hull_meV_per_atom": 20, "magnetic_order": "antiferromagnetic"}, "notes_on_the_results": {"notes": ["By Löwdin's projections in the DFT code, Ir's d orbitals hold 7.85 electrons, and dxy + dx²−y² − (dxz + dyz)/2 − dz² is 0.00, with z along the axis of Vzz. These counts move charge from anions to cations, so they compare only between sites with like neighbours, and to about 0.03 electron. A positive imbalance makes Vzz more positive, but uneven p orbitals, which aren't counted, often outweigh it.", "The gradient at Ir is less sure than the known error says.", "Where the asymmetry is near 1, Vzz's sign and axis say little.", "The remaining notes are on the crystal's structure and ground state.", "The ground state's band edges weren't searched for again with spin–orbit coupling, so its gap with that may be too wide.", "In r²SCAN+rVV10, a gap as narrow as this crystal's is often half the real one, or less."]}, "run_times": {"this_property": ["r²SCAN+rVV10 single point with electric field gradients (34 atoms, 126 k-points, spin-polarised): 9.8 min on 16 vCPUs (Intel Xeon).", "r²SCAN+rVV10 single point (34 atoms, 126 k-points, spin-polarised): 15 min on 16 vCPUs (AMD EPYC).", "Together these used 6.6 vCPU-hours."]}}